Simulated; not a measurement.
{"formula": "HfCu2", "space_group": "P6/mmm", "property": "Bader charges", "method": {"name": "r²SCAN, with Bader's analysis of the density", "program": "our DFT code", "known_error": "In our tests on over 100 crystals, our DFT code's and VASP's mean charges of an element differed by 0.01 e in the median, and by about 0.3 e at most, in perchlorates, where our DFT code's match a calculation with all the electrons."}, "notes": ["A Bader charge is not an oxidation state: in a salt it's usually smaller, and in an alloy it also counts how the atoms share the space.", "Our own script averages the atoms' charges, and gives any maximum of the density on a bond between two like atoms of a non-metal or metalloid to those atoms.", "Electrons between the atoms, as in an electride, count as an atom's unless the density has a maximum there.", "The values leave out spin–orbit coupling."], "values": {"mean_charges_e": {"Hf": 1.38, "Cu": -0.69}, "mean_basin_volumes_Å3": {"Hf": 14.2, "Cu": 15.1}}, "structure": {"cell": {"a": 4.233, "c": 2.859}, "sites": [["Hf", "1a", 0, 0, 0], ["Cu", "2d", "1/3", "2/3", 0.5]], "relaxed_in": "r²SCAN", "starting_structure": "a calculated one from the Alexandria database"}, "ground_state": {"method": "r²SCAN", "program": "our DFT code", "energy_above_hull_meV_per_atom": 42, "magnetic_order": "none"}, "run_times": {"this_property": ["Our DFT code, r²SCAN single point with Bader charges (3 atoms, 5,888 k-points): 17 s on 4 vCPUs (AMD EPYC)."]}}